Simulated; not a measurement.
{"formula": "MnPdAuZn", "space_group": "I-4m2", "property": "relaxed structure and formation energy", "method": {"name": "r²SCAN", "program": "dft", "known_error": "On magnetic metals in our tests, it missed measured formation enthalpies by 0.08 eV per atom and volumes by 2% on average. Its competing phases and elements may have used any of our builds. Put on one zero, their energies agreed within 0.13 meV per atom in nine of ten, but about one magnetic run in fifty ended in another state."}, "notes": ["A learned potential took the relaxation's first steps, and DFT finished it. No distortion of lower symmetry was looked for, except any that an order of spins or orbitals brings, so the crystal may be unstable against one.", "The values with spin–orbit coupling rest on a further run, with no atom moved and the spins started along c. All the others leave it out.", "The hull is built from a list of measured and predicted phases of these elements, in the same method. Most of those were relaxed by a learned potential and then loosely by DFT, which in a few left the potential's cell as it was.", "In our tests the cohesive energies of 22 transition metals missed by 0.4 eV per atom on average, and a compound carries its elements' errors in proportion.", "The states at the Fermi level are averaged over about 0.1 eV.", "Our list of phases has no other structure of this formula, so none was compared.", "r²SCAN can give a metal moments that are too large, or that the real one lacks, and can choose the wrong order."], "caution": "Some of these results are doubtful; see the notes after them.", "structure": {"cell": {"a": 4.491, "c": 6.029}, "sites": [["Mn", "2a", 0, 0, 0], ["Pd", "2c", 0, 0.5, 0.25], ["Au", "2d", 0, 0.5, 0.75], ["Zn", "2b", 0, 0, 0.5]], "relaxed_in": "r²SCAN", "before_relaxation": {"source": "a calculated one from the Alexandria database", "space_group": "F-43m", "cell": {"a": 6.275}, "sites": [["Mn", "4a", 0, 0, 0], ["Pd", "4c", 0.25, 0.25, 0.25], ["Au", "4d", 0.75, 0.75, 0.75], ["Zn", "4b", 0.5, 0.5, 0.5]]}}, "values": {"formation_energy_eV_per_atom": -0.41, "energy_above_hull_meV_per_atom": 60, "cohesive_energy_eV_per_atom": 3.47, "band_gap_eV": 0.0, "states_at_fermi_level_per_eV_per_atom": 0.3, "unenhanced_sommerfeld_coefficient_mJ_per_K2_per_mol_of_atoms": 0.71, "density_g_per_cm3": 11.57, "volume_Å3_per_atom": 15.2, "magnetic_order": "antiferromagnetic", "kind_of_order_is_decided_in_this_method": true, "net_moment_μB_per_formula_unit": 0.0, "formation_energy_with_spin_orbit_eV_per_atom": -0.419, "band_gap_with_spin_orbit_eV": 0.0, "states_at_fermi_level_with_spin_orbit_per_eV_per_atom": 0.3, "dimensions_of_bonding": 3, "is_polar": false, "nearest_neighbours_Å": {"Mn–Au": 2.7, "Mn–Pd": 2.7, "Pd–Zn": 2.7}, "neighbours": {"Mn": "4 Pd at 2.70 Å, 4 Au at 2.70 Å and 6 Zn (2 at 3.01 and 4 at 3.18 Å)", "Pd": "4 Mn at 2.70 Å, 4 Zn at 2.70 Å and 6 Au (2 at 3.01 and 4 at 3.18 Å)", "Au": "4 Mn at 2.70 Å, 4 Zn at 2.70 Å and 6 Pd (2 at 3.01 and 4 at 3.18 Å)", "Zn": "4 Pd at 2.70 Å, 4 Au at 2.70 Å and 6 Mn (2 at 3.01 and 4 at 3.18 Å)"}, "lowest_mixture_of_other_formulas": [{"formula": "MnAu", "space_group": "P4/mmm", "share_of_atoms": 0.5, "formation_energy_eV_per_atom": -0.345, "structure_is_from": "the Materials Project"}, {"formula": "PdZn", "space_group": "P4/mmm", "share_of_atoms": 0.5, "formation_energy_eV_per_atom": -0.596, "structure_is_from": "the Materials Project"}], "energy_above_that_mixture_meV_per_atom": 60}, "notes_on_the_results": {"notes": ["The crystal's relaxation began in space group F-43m with 4 atoms in the primitive cell, and didn't keep that symmetry.", "The formation energy is relative to antiferromagnetic δ-Mn (lower in r²SCAN than its usual form), fcc Pd (ferromagnetic in r²SCAN, unlike the real metal; the moments lower that metal by about 10 meV per Pd atom), fcc Au and hcp Zn.", "A non-collinear magnetic order, of which none was calculated, is likely to be lower."]}, "run_times": {"relaxation_and_ground_state": ["The learned potential PET-OMat, first guess at the structure, which DFT may not use (4 atoms): 9 s on 4 vCPUs (AMD EPYC).", "r²SCAN single point, 5 runs (spin-polarised): from 7 s (4 atoms, 9×9×9 k-mesh, light settings) to 35 s (8 atoms, 512 k-points, light settings) on 4 vCPUs (Intel Xeon), summing to 84 s.", "r²SCAN single point, 4 runs (spin-polarised): from 17 s (16 atoms, 256 k-points, light settings) to 72 s (16 atoms, 864 k-points) on 16 vCPUs (Intel Xeon), summing to 2.2 min.", "r²SCAN relaxation (4 atoms, 9×9×9 k-mesh, spin-polarised, 2 steps): 10 s on 4 vCPUs (Intel Xeon).", "r²SCAN relaxation, 4 runs (spin-polarised): from 13 s (4 atoms, 15×15×15 k-mesh, 3 steps) to 2.4 min (16 atoms, 864 k-points, 8 steps) on 16 vCPUs (Intel Xeon), summing to 3.3 min.", "r²SCAN single point with band energies (16 atoms, 864 k-points, bands at 100 k-points, spin-polarised): 1.7 min on 16 vCPUs (Intel Xeon).", "r²SCAN single point with density of states (16 atoms, 75 k-points, 600-point k-mesh for the density of states, spin-polarised): 36 s on 16 vCPUs (Intel Xeon).", "r²SCAN+SOC single point with density of states (16 atoms, 75 k-points, 600-point k-mesh for the density of states): 1.8 min on 16 vCPUs (Intel Xeon).", "Together these used 2.7 vCPU-hours."]}}